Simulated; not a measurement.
{"formula": "CaAuIn3", "space_group": "I4mm", "property": "plasma frequency and Fermi velocity", "method": {"name": "r²SCAN", "program": "The DFT code and BoltzTraP2 26.3.1", "known_error": "In our tests on 28 metals, its plasma frequencies missed the measured ones by 13% in the median and were mostly too high, most of all in the magnets Fe and FeSn, at 1.7 and 2.6 times the measured."}, "notes": ["BoltzTraP2 interpolated the bands from 387 irreducible k-points. The sums over the Fermi surface are at 300 K, without spin–orbit coupling. The plasma frequency is Drude's, unscreened. All electrons are taken to have one mean free path λ, which isn't calculated. Correlations that make electrons heavier are left out."], "structure": {"cell": {"a": 4.426, "c": 12.874}, "sites": [["Ca", "2a", 0, 0, 0], ["Au", "2a", 0, 0, 0.4161], ["In", "2a", 0, 0, 0.6231], ["In", "4b", 0, 0.5, 0.2779]], "relaxed_in": "r²SCAN", "starting_structure": "a calculated one from the Alexandria database"}, "values": {"plasma_frequency_eV": 5.41, "rms_fermi_velocity_1e5_m_per_s": 9.89, "resistivity_times_mean_free_path_1e-16_ohm_m2": 17.3, "lowest_plasma_frequency_eV": 3.58, "highest_plasma_frequency_eV": 6.13, "resistivity_times_mean_free_path_along_best_axis_1e-16_ohm_m2": 13.8, "resistivity_times_mean_free_path_along_worst_axis_1e-16_ohm_m2": 35.0}, "ground_state": {"method": "r²SCAN", "program": "dft", "energy_above_hull_meV_per_atom": 28, "magnetic_order": "none"}, "notes_on_the_results": {"notes": ["The plasma frequency is 6.13 eV in the ab plane and 3.58 along c, with a root mean square of 5.41. On their own k-mesh, these sums have 0.29 states per eV and atom at the Fermi level.", "The resistivity times λ is 13.8 × 10⁻¹⁶ Ω m² in the ab plane and 35.0 along c, with a harmonic mean of 17.3."]}, "run_times": {"this_property": ["r²SCAN single point with band energies, 4 runs (5 atoms, 400 k-points): from 12 s (bands at 65 k-points) to 26 s (bands at 320 k-points) on 4 vCPUs (AMD EPYC), summing to 80 s.", "r²SCAN single point with band energies (5 atoms, 400 k-points, bands at 387 k-points): 11 s on 16 vCPUs (AMD EPYC).", "BoltzTraP2, band interpolation and Boltzmann transport, 3 runs (5 atoms, 3 bands): from 9 s (387 irreducible k-points) to 17 s (65 irreducible k-points) on 4 vCPUs (Intel Xeon), summing to 42 s.", "Together these used 11 vCPU-minutes."]}}